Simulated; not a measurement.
{"formula": "Mg14NiSn", "space_group": "P-6m2", "property": "optical response and colour of a metal", "method": {"name": "r²SCAN", "program": "dft", "known_error": "In our tests on 21 metals, its reflectance near 633 nm missed the measured one by 4 percentage points in the median, but by 19 to 28 in copper, TiN and AuAl₂, and in an earlier test by 38 in VN."}, "notes": ["The spectrum is that of independent particles, without local fields or spin–orbit coupling. The free electrons' damping isn't calculated, but taken as 0.1 eV. The transitions between bands are smeared by 0.1 eV, and their lifetimes, which would smooth peaks and dips, are left out.", "A reflectance is a flat surface's at normal incidence, and the colour is that of its mirror reflection in daylight. They and ε are means over polarisations. The film is free-standing and has that mean ε, and the sunlight is AM1.5G. The sphere is far smaller than the wavelength, and a value for a range is a mean over photon energy.", "The lowest plasmon is taken as the first energy at which ε₁ rises through zero with an ε₂ under 2, or under 5 if that zero is sharp. The strongest peak of energy loss can lie far higher. Over 8 eV ε₁ often grazes zero, so the plasmon can be many eV wide, and another zero could have counted. Its energy hasn't been tested against measurement."], "structure": {"cell": {"a": 6.249, "c": 10.006}, "sites": [["Mg", "2g", 0, 0, 0.252], ["Mg", "3j", 0.836, 0.164, 0], ["Mg", "3k", 0.8322, 0.1678, 0.5], ["Mg", "6n", 0.4955, 0.5045, 0.2359], ["Ni", "1c", "1/3", "2/3", 0], ["Sn", "1d", "1/3", "2/3", 0.5]], "relaxed_in": "r²SCAN", "starting_structure": "a calculated one from the Alexandria database"}, "values": {"unscreened_plasma_energy_of_free_electrons_eV": 4.54, "least_unscreened_plasma_energy_over_polarisations_eV": 4.47, "polarisation_of_plasmon_and_onset": "none, as they are those of the mean ε", "lowest_plasmon_eV": 11.62, "interband_onset_eV": null, "reflectance_percent": {"450 nm": 85, "550 nm": 83, "633 nm": 82, "650 nm": 82}, "permittivity_at_633_nm": {"ε1": -31, "ε2": 23}, "interband_ε2": {"0.5 eV": 149, "0.75 eV": 87, "1 eV": 65, "1.25 eV": 54, "1.5 eV": 44, "2 eV": 21, "3 eV": 5.3, "5 eV": 1.0}, "plasmonic_quality_−ε1/ε2_at_633_nm": 1.3, "colour_CIELAB": {"L*": 93, "a*": -1, "b*": -1, "C*": 1}, "sunlight_absorbed_by_an_opaque_piece_percent": 18, "daylight_through_a_10_nm_film_percent": 16, "width_of_hyperbolic_range_eV": 0.0, "absorption_of_a_small_sphere_in_water_um2_per_um3": {"400 to 700 nm": 6.7, "700 to 1350 nm": 2.1}, "mean_interband_ε2_from_800_to_2500_nm": 72}, "ground_state": {"method": "r²SCAN", "program": "dft", "energy_above_hull_meV_per_atom": 76, "magnetic_order": "none"}, "notes_on_the_results": {"notes": ["The free electrons' plasma energy is 4.54 eV (4.5 across c and 4.7 along c). With the transitions between bands, the lowest plasmon lies at 11.62 eV, where the mean ε₁ rises through zero and ε₂, with the free electrons' part, is 0.13.", "The mean ε₂ of the transitions between bands is already over 1 at 0.3 eV, the lowest energy that is looked at, so no onset is given. A clear window, in which it stays under 1 just above the plasmon, is looked for only where the plasmon lies under 5 eV.", "The absorption of a small sphere of it in water has no strong, clear peak between 0.5 and 5 eV, but rises to 237 μm² per μm³ by 5 eV. The sphere's plasmon needs ε₁ near −3.5 and a small ε₂."]}, "run_times": {"this_property": ["r²SCAN single point with independent-particle optics (16 atoms, 245 k-points, 190 bands, k·p interpolation between the k-points): 7.4 min on 4 vCPUs (Intel Xeon)."]}}